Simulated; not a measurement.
{"formula": "Ba2AlTeO6", "space_group": "R-3m", "property": "elastic stiffness", "method": {"name": "r²SCAN, from the stresses under small strains with the atoms relaxed, at 0 K", "program": "dft", "known_error": "In our tests of r²SCAN on semiconductors and insulators without moments, the bulk modulus was typically 6% from the measured one (167 crystals), and the shear modulus 4%, mostly too high (57)."}, "notes": ["The values leave out spin–orbit coupling.", "The remaining notes are on the crystal's structure and ground state.", "The gap in r²SCAN is typically 20 to 30% too narrow, by our tests."], "caution": "Some of these results are doubtful; see the notes after them.", "structure": {"cell": {"a": 5.839, "c": 28.908}, "sites": [["Ba", "6c", 0, 0, 0.1246], ["Ba", "6c", 0, 0, 0.2854], ["Al", "6c", 0, 0, 0.4056], ["Te", "3a", 0, 0, 0], ["Te", "3b", 0, 0, 0.5], ["O", "18h", 0.1479, 0.8521, 0.4583], ["O", "18h", 0.16, 0.84, 0.6227]], "relaxed_in": "r²SCAN", "starting_structure": "a calculated one from the Alexandria database"}, "values": {"bulk_modulus_GPa": null, "shear_modulus_GPa": null, "young_modulus_GPa": null, "poisson_ratio": null, "elastically_stable": null, "elastic_constants_GPa": null, "density_g_per_cm3": 6.13}, "ground_state": {"method": "r²SCAN", "program": "dft", "energy_above_hull_meV_per_atom": 102, "magnetic_order": "none"}, "notes_on_the_results": {"notes": ["A strain of about 1% moves atoms by up to 0.22 Å, too far for the stresses to be taken as linear in it, so there are no reliable elastic constants. The crystal is very soft along that motion, or unstable. Atoms of the site O1, counting that element's sites in the structure's order, move furthest, one of them roughly along [1−11], under the strain ε₃ = +1%, ε₄ = +0.8%, ε₅ = −1.3% (x along a and y in the plane of a and b).", "A linear fit to the stresses all the same gives, in GPa, C₁₁ = 188, C₁₂ = 103, C₁₃ = 58.5, C₃₃ = 227, C₄₄ = 28.9, C₁₄ = −21.8 (atoms relaxed under strains of about 1%, x along a and y in the plane of a and b). Hill's mean of those gives a bulk modulus of 116 GPa and a shear modulus of 35.0 GPa. These numbers may be far off, and don't count as results."]}, "run_times": {"this_property": ["r²SCAN relaxation in a fixed cell for the elastic constants, 4 runs (20 atoms, 64 k-points): from 23 s (7 steps) to 30 s (10 steps) on 16 vCPUs, summing to 1.8 min."]}}